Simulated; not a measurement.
{"formula": "Na2LuMoO4(PO4)", "space_group": "Ibca", "property": "Bader charges", "method": {"name": "r²SCAN, with Bader's analysis of the density", "program": "our DFT code", "known_error": "In our tests on over 100 crystals, our DFT code's and VASP's mean charges of an element differed by 0.01 e in the median, and by about 0.3 e at most, in perchlorates, where our DFT code's match a calculation with all the electrons."}, "notes": ["Sites are numbered by element in the order of the structure's list, and are given only where an element's atoms differ by 0.05 e or more.", "A Bader charge is not an oxidation state: in a salt it's usually smaller, and in an alloy it also counts how the atoms share the space.", "Our own script averages the atoms' charges, and gives any maximum of the density on a bond between two like atoms of a non-metal or metalloid to those atoms.", "The remaining notes are on the crystal's structure and ground state.", "In a wide-gap oxide of Ti, V, Nb, Ta, Mo or W, the gap in r²SCAN is typically 0 to 15% below the measured edge of absorption, by our tests."], "structure": {"cell": {"a": 6.772, "b": 11.962, "c": 17.936}, "sites": [["Na", "16f", 0.0077, 0.0588, 0.1536], ["Lu", "8d", 0.25, 0.3207, 0], ["Mo", "8e", 0, 0.25, 0.3239], ["P", "8d", 0.25, 0.0676, 0], ["O", "16f", 0.0387, 0.1296, 0.7701], ["O", "16f", 0.0728, 0.1482, 0.0069], ["O", "16f", 0.214, 0.2278, 0.3802], ["O", "16f", 0.2402, 0.009, 0.5684]], "relaxed_in": "r²SCAN", "starting_structure": "a calculated one from the Materials Project"}, "values": {"mean_charges_e": {"Na": 0.91, "Lu": 2.29, "Mo": 2.71, "P": 3.88, "O": -1.34}, "charges_of_unlike_sites_e": {"O1": -1.07, "O2": -1.57, "O3": -1.13, "O4": -1.58}, "mean_basin_volumes_Å3": {"Na": 9.7, "Lu": 11.2, "Mo": 11.2, "P": 2.7, "O": 17.0}}, "ground_state": {"method": "r²SCAN", "program": "our DFT code", "energy_above_hull_meV_per_atom": 19, "magnetic_order": "none"}, "run_times": {"this_property": ["Our DFT code, r²SCAN single point with Bader charges (52 atoms, 72 k-points): 55 s on 16 vCPUs (Intel Xeon)."]}}